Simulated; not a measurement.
{"formula": "BiRhSe", "space_group": "P2_13", "property": "phonon spectrum", "method": {"name": "harmonic phonons by finite displacements in r²SCAN", "program": "The DFT code for the forces and phonopy 4.13 for the interpolation, with our own scripts for the force constants and sums", "known_error": "In our tests of r²SCAN on insulators without moments, the highest optical frequency at Γ, without any longitudinal shift, was typically 1.3% from the measured one (91 crystals) and the entropy at 298 K 1.2% (62), with nine in ten within about 6 and 4%, but one soft polar mode was 30% too low."}, "notes": ["The force constants are from frozen waves at 4 distinct wavevectors, on a superlattice that is at least 12 Å across.", "The LO–TO splitting is from Born charges and ε∞ found by perturbation theory with r²SCAN.", "The optical frequencies at Γ are without the shift of the longitudinal modes.", "The sums over the modes are given whether or not the crystal survives to each temperature, and leave out anharmonicity and thermal expansion.", "An instability between the calculated wavevectors could be missed, as could a weak one to a uniform strain.", "The Debye temperature is that of a Debye spectrum with the same mean frequency, and can lie far from the usual one, which rests on the sound waves.", "The dispersion's lines are in the reciprocal axes of the conventional cell, and run from Γ up to the wave that doubles the primitive cell. A point with * is interpolated, which is least sure for the lowest branches, and can make a real mode imaginary. At ζ = 0 the longitudinal modes have their shift for that direction.", "The vibrations are calculated without spin–orbit coupling, which can shift them with such heavy atoms.", "The remaining notes are on the crystal's structure and ground state.", "Without spin–orbit coupling, the gap in r²SCAN of a compound of Pb, Bi or Po can be far wider than the real one, as it is in PbTe and Bi₂Te₃.", "With spin–orbit coupling a gap in r²SCAN is usually too narrow, so it needn't be nearer the real one than the gap without."], "values": {"has_imaginary_modes": false, "highest_frequency_cm-1": 227, "optical_frequencies_at_gamma_cm-1": [79, 83, 83, 83, 92, 92, 114, 114, 114, 148, 148, 148, 149, 149, 160, 167, 167, 167, 180, 180, 180, 188, 188, 188, 190, 203, 203, 204, 204, 204, 220, 220, 220], "highest_longitudinal_frequency_at_gamma_cm-1": 227, "frequencies_at_zone_boundary_cm-1": {"X": [55, 55, 57, 57, 93, 93, 98, 98, 99, 99, 105, 105, 141, 141, 143, 143, 151, 151, 176, 176, 179, 179, 183, 183, 189, 189, 194, 194, 196, 196, 209, 209, 212, 212, 216, 216], "M": [72, 72, 75, 75, 87, 87, 87, 87, 98, 98, 106, 106, 140, 140, 147, 147, 157, 157, 160, 160, 183, 183, 184, 184, 198, 198, 199, 199, 201, 201, 206, 206, 212, 212, 213, 213], "R": [80, 80, 80, 80, 85, 85, 85, 85, 98, 98, 98, 98, 145, 145, 145, 145, 165, 165, 165, 165, 173, 173, 173, 173, 204, 204, 204, 204, 209, 209, 209, 209, 213, 213, 213, 213]}, "dispersion_cm-1": {"(ζ, 0, 0)": {"ζ = 0": [0, 0, 0, 79, 83, 83, 85, 92, 92, 114, 114, 114, 148, 148, 149, 149, 159, 160, 167, 167, 167, 180, 180, 181, 188, 188, 188, 190, 203, 203, 204, 204, 204, 220, 220, 227], "ζ = 1/4*": [30, 30, 57, 75, 77, 87, 91, 93, 97, 106, 108, 113, 144, 145, 148, 150, 151, 157, 167, 173, 175, 180, 180, 185, 187, 188, 190, 193, 200, 200, 205, 205, 207, 217, 219, 223], "ζ = 1/2": [55, 55, 57, 57, 93, 93, 98, 98, 99, 99, 105, 105, 141, 141, 143, 143, 151, 151, 176, 176, 179, 179, 183, 183, 189, 189, 194, 194, 196, 196, 209, 209, 212, 212, 216, 216]}, "(ζ, ζ, 0)": {"ζ = 0": [0, 0, 0, 79, 83, 83, 85, 92, 92, 114, 114, 114, 148, 148, 149, 149, 159, 160, 167, 167, 167, 180, 180, 181, 188, 188, 188, 190, 203, 203, 204, 204, 204, 220, 220, 227], "ζ = 1/4*": [42, 47, 72, 76, 80, 84, 92, 93, 99, 103, 103, 109, 140, 144, 146, 149, 152, 160, 163, 175, 177, 181, 182, 185, 190, 191, 192, 195, 200, 202, 203, 206, 209, 214, 217, 221], "ζ = 1/2": [72, 72, 75, 75, 87, 87, 87, 87, 98, 98, 106, 106, 140, 140, 147, 147, 157, 157, 160, 160, 183, 183, 184, 184, 198, 198, 199, 199, 201, 201, 206, 206, 212, 212, 213, 213]}, "(ζ, ζ, ζ)": {"ζ = 0": [0, 0, 0, 79, 83, 83, 85, 92, 92, 114, 114, 114, 148, 148, 149, 149, 159, 160, 167, 167, 167, 180, 180, 181, 188, 188, 188, 190, 203, 203, 204, 204, 204, 220, 220, 227], "ζ = 1/4*": [54, 54, 75, 81, 82, 85, 92, 95, 98, 100, 101, 106, 141, 142, 144, 149, 150, 162, 166, 169, 177, 183, 183, 183, 192, 195, 195, 198, 201, 203, 204, 206, 210, 213, 215, 220], "ζ = 1/2": [80, 80, 80, 80, 85, 85, 85, 85, 98, 98, 98, 98, 145, 145, 145, 145, 165, 165, 165, 165, 173, 173, 173, 173, 204, 204, 204, 204, 209, 209, 209, 209, 213, 213, 213, 213]}}, "density_of_states": {"bin_width_cm-1": 20, "percent_of_modes": [0, 1, 3, 8, 15, 7, 2, 14, 10, 19, 21, 1]}, "mean_frequency_cm-1": 151, "mean_frequency_by_element_cm-1": {"Bi": 109, "Rh": 171, "Se": 172}, "debye_temperature_of_the_mean_frequency_K": 289, "widest_gap_cm-1": 23, "branch_groups": [{"branches": 12, "range_cm-1": [0, 114], "kinetic_energy_percent": {"Bi": 74, "Rh": 16, "Se": 10}}, {"branches": 24, "range_cm-1": [137, 227], "kinetic_energy_percent": {"Se": 45, "Rh": 42, "Bi": 13}}], "zero_point_energy_meV_per_atom": 28.0, "vibrational_free_energy_meV_per_atom": {"50 K": 27, "100 K": 23, "200 K": 3, "298 K": -29, "600 K": -169, "1000 K": -414}, "vibrational_entropy_J_per_K_mol_atoms": {"50 K": 3.6, "100 K": 12.2, "200 K": 26.1, "298 K": 35.4, "600 K": 52.4, "1000 K": 65.0}, "isochoric_heat_capacity_J_per_K_mol_atoms": {"50 K": 7.8, "100 K": 16.9, "200 K": 22.4, "298 K": 23.8, "600 K": 24.6, "1000 K": 24.8}, "isochoric_specific_heat_at_298_K_J_per_g_K": 0.182, "mean_on_site_force_constant_N_per_m": {"Bi": 169, "Rh": 189, "Se": 145}, "rms_displacement_along_one_axis_at_298_K_Å": {"Bi": 0.069, "Rh": 0.065, "Se": 0.07}, "rms_displacement_along_one_axis_at_0_K_Å": {"Bi": 0.029, "Rh": 0.033, "Se": 0.037}}, "structure": {"cell": {"a": 6.34}, "sites": [["Bi", "4a", 0.371, 0.371, 0.371], ["Rh", "4a", 0.0125, 0.0125, 0.0125], ["Se", "4a", 0.622, 0.622, 0.622]], "relaxed_in": "r²SCAN", "starting_structure": "a calculated one from the Materials Project"}, "ground_state": {"method": "r²SCAN", "program": "dft", "energy_above_hull_meV_per_atom": 0, "magnetic_order": "none"}, "notes_on_the_results": {"notes": ["The zone's boundary is listed only where a wave doubles the cell. The softest mode there has 63% of its kinetic energy on Bi, 21% on Rh and 16% on Se, and moves the atoms mostly across the wavevector. Bi moves furthest."]}, "run_times": {"this_property": ["r²SCAN single point (12 atoms, 256 k-points): 25 s on 4 vCPUs (AMD EPYC).", "r²SCAN single point, 27 runs: from 31 s (12 atoms, 256 k-points) to 3.4 min (24 atoms, 128 k-points) on 16 vCPUs, summing to 35 min.", "r²SCAN DFPT permittivity and Born charges with their ground state (12 atoms, 250 k-points, further k-points of its own for the field's response): 39 s on 16 vCPUs (AMD EPYC).", "phonopy, phonon spectrum and thermal properties from given force constants (12 atoms): 2 s on 4 vCPUs (Intel Xeon).", "phonopy, phonon density of states from given force constants (12 atoms): 1 s on 4 vCPUs (Intel Xeon).", "phonopy, phonon dispersion from given force constants (12 atoms): 1 s on 4 vCPUs (Intel Xeon).", "Together these used 9.6 vCPU-hours."]}}